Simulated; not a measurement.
{"formula": "La(CO3)F", "space_group": "P-62m", "property": "point defect", "of": {"defect": "Cl on O's site", "site": ["O", "3g", 0.4231, 0, 0.5]}, "method": {"name": "r²SCAN supercell at one k-point, searched from several starting structures in PBEsol, corrected for its size, and set against HSE06's band edges", "program": "VASP 6.6.1, with our DFT code for the band edges and the permittivity, and pydefect 0.10.1 for the correction", "known_error": "Twenty donors' levels were 0.15 eV from measured ones on average, but the seven deeper than 0.1 eV were 0.4 off and the worst 1.4; formation energies were 0.5 eV off for Schottky and Frenkel pairs, nearly all in halides, and a like calculation of neutral oxygen vacancies was 0.8 eV off."}, "notes": ["Only the nearest neighbours are listed, so longer bonds may be left out.", "The remaining notes are on the crystal's structure and ground state.", "The gap in r²SCAN is typically 20 to 30% too narrow, by our tests."], "caution": "Some of these results are doubtful; see the notes after them.", "values": {"stable_charges": null, "transition_levels": null, "formation_energy_with_fermi_level_at_valence_band_top_eV": null, "formation_energy_with_fermi_level_in_mid_gap_eV": null}, "structure": {"cell": {"a": 7.254, "c": 4.922}, "sites": [["La", "3f", 0.3271, 0, 0], ["C", "3g", 0.6015, 0, 0.5], ["O", "3g", 0.4231, 0, 0.5], ["O", "6i", 0.6853, 0, 0.2715], ["F", "1a", 0, 0, 0], ["F", "2c", "1/3", "2/3", 0]], "relaxed_in": "r²SCAN", "starting_structure": "a calculated one from the Materials Project"}, "ground_state": {"method": "r²SCAN", "program": "our DFT code", "energy_above_hull_meV_per_atom": 0, "magnetic_order": "none"}, "notes_on_the_results": {"notes": ["Charges from +1 to −1 were calculated, in a supercell of 108 atoms whose images lie 9.8 Å apart. There, at one mean-value k-point, away from Γ, VASP relaxed ten defect structures with PBEsol, and then, with r²SCAN, the best at each charge that the defect held. A relaxation stops, often at its first step in the second functional, once it is predicted to gain under 4 meV more in the first or 8 meV in the second, and that gain is counted. One that runs out of steps may have up to 50 meV left. The size correction (after Kumagai and Oba) uses a static permittivity of 12.6 to 13.6 by axis. Of two sites it is on the one that is lowest at a charge of +1, by 0.16 eV in PBEsol. Its other charges were started only there, and on another site its levels may differ.", "The band edges are HSE06's, by our DFT code, 6.8 eV apart. Aligned by the mean electrostatic potential, HSE06's valence-band top lies 0.85 eV below r²SCAN's, and its conduction-band bottom 1.06 eV above r²SCAN's, whose gap is 4.93 eV with the supercell's settings. Unless it is said below, a deep level stays put while those edges move, so its depth changes by that edge's shift.", "The defect's levels aren't settled, since at a charge of 0 and −1 the whole cell rearranged. Started from the same rearrangement, the perfect supercell falls by 0.46 eV in PBEsol, so at the search's rough settings the crystal itself isn't stable.", "The study goes on without counting those runs of the defect, so none of the numbers below is settled. That leaves no calculated state at a charge of 0 and −1, though one there may be stable. It may lie far lower, so any formation energy below may be far too high, and any charge beyond those that were calculated is a guess. As the Fermi level rises through the gap, the defect's charge goes from +1 to 0. (+1/0) isn't settled: at a charge of 0, a state that holds its electron may be missing. It isn't known whether the defect can turn negative.", "At a charge of +1, it has 1 C at 1.83 Å, where O had 1 C at 1.29 Å, and one C atom has moved 0.7 Å away from the defect's site.", "Formation energy, not settled: 2.99 eV with the Fermi level in mid-gap (−0.43 eV at the valence-band top and 6.22 eV or less at the conduction-band bottom), under the conditions of growth that favour the defect most, with chemical potentials, counted from the elements at 0 K, of −1.20 eV for Cl and −2.18 eV for O, in equilibrium with elemental C, Cl₂ gas at 1000 K and 1 bar, solid LaF₃ from the Materials Project and solid LaCl₃ from the Materials Project. Where the energy is below zero, the defect would form until it had moved the Fermi level.", "At a charge of 0 and −1 at least one starting structure didn't settle, or rearranged the whole cell, and is left out. Much of the conduction-band bottom lies on La, whose 4f levels r²SCAN misplaces, so the defect's levels are less sure than usual. Not every starting structure settled in the search for a distortion that traps an electron at a charge of +1, so a lower state at a charge of 0 may have been missed.", "These further numbers aren't settled. States at a charge of 0 and −1 aren't counted, since the whole cell rearranged. If they are counted, then by r²SCAN's own states, at +1, 0 and −1, (+1/0) lies 3.33 eV above the valence-band top, and (0/−1) lies 3.37 eV below the conduction-band bottom. A rearranged cell's energy may include the 0.46 eV that the perfect supercell gains too. The formation energy in mid-gap is then 2.90 eV, under the conditions of growth that favour the defect most. At a charge of 0 the search for a trapped electron found one that is bound by 3.19 eV, but its atoms hadn't come to rest. The distortion that traps the electron costs 2.17 eV, so that its light would peak at 1.48 eV."]}, "run_times": {"this_property": ["Our DFT code, r²SCAN single point (18 atoms, 80 k-points): 11 s on 4 vCPUs (AMD EPYC).", "Our DFT code, HSE06 single point with band energies (18 atoms, 36 k-points, bands at 2 k-points): 55 s on 16 vCPUs (AMD EPYC).", "Our DFT code, r²SCAN single point with band energies (18 atoms, 96 k-points, bands at 4 k-points): 11 s on 4 vCPUs (AMD EPYC).", "Our DFT code, r²SCAN DFPT Γ-point phonons, permittivity and Born charges with their ground state (18 atoms, 80 k-points, further k-points of its own for the field's response): 50 s on 16 vCPUs (AMD EPYC).", "pydefect, finite-size charge corrections, 19 runs: 2 to 7 s each on 4 vCPUs, summing to 58 s.", "Its runs, timed or not, include those on the perfect crystal, and any on an element, but not those behind its hull of competing phases."]}}